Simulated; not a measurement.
{"formula": "Ti6FeSb2", "space_group": "P-62m", "property": "optical response and colour of a metal", "method": {"name": "r²SCAN", "program": "dft", "known_error": "In our tests on 21 metals, its reflectance near 633 nm missed the measured one by 4 percentage points in the median, but by 19 to 28 in copper, TiN and AuAl₂, and in an earlier test by 38 in VN."}, "notes": ["The spectrum is that of independent particles, without local fields or spin–orbit coupling. The free electrons' damping isn't calculated, but taken as 0.1 eV. The transitions between bands are smeared by 0.1 eV, and their lifetimes, which would smooth peaks and dips, are left out.", "A reflectance is a flat surface's at normal incidence, and the colour is that of its mirror reflection in daylight. They and ε are means over polarisations. The film is free-standing and has that mean ε, and the sunlight is AM1.5G. The sphere is far smaller than the wavelength, and a value for a range is a mean over photon energy. The dip is the lowest clear local minimum from 390 to 750 nm, and its place is only rough.", "These are the figures of the magnetic order that is given, and can change much with that order. The plasma energy and colour can be far off if the moments are false.", "The lowest plasmon is taken as the first energy at which ε₁ rises through zero with an ε₂ under 2, or under 5 if that zero is sharp. The strongest peak of energy loss can lie far higher. Over 8 eV ε₁ often grazes zero, so the plasmon can be many eV wide, and another zero could have counted. Its energy hasn't been tested against measurement.", "The remaining notes are on the crystal's structure and ground state.", "r²SCAN puts the magnetic metals Cr, Fe and Co too low in energy beside many of their compounds, so one that has been made can seem unstable, most of all where that element is among its competing phases.", "r²SCAN can give a metal moments that are too large, or that the real one lacks, and can choose the wrong order."], "values": {"unscreened_plasma_energy_of_free_electrons_eV": 2.7, "least_unscreened_plasma_energy_over_polarisations_eV": 1.57, "polarisation_of_plasmon_and_onset": "along c", "lowest_plasmon_eV": 17.28, "interband_onset_eV": null, "reflectance_percent": {"450 nm": 49, "550 nm": 50, "633 nm": 53, "650 nm": 54}, "permittivity_at_633_nm": {"ε1": 1.3, "ε2": 21}, "dip_in_reflectance": {"wavelength_nm": 510, "reflectance_percent": 47}, "interband_ε2": {"0.5 eV": 51, "0.75 eV": 42, "1 eV": 34, "1.25 eV": 30, "1.5 eV": 27, "2 eV": 20, "3 eV": 18, "5 eV": 9.0}, "colour_CIELAB": {"L*": 76, "a*": 3, "b*": 1, "C*": 3}, "sunlight_absorbed_by_an_opaque_piece_percent": 45, "daylight_through_a_10_nm_film_percent": 25, "width_of_hyperbolic_range_eV": 0.0, "absorption_of_a_small_sphere_in_water_um2_per_um3": {"400 to 700 nm": 13, "700 to 1350 nm": 4.7}, "mean_interband_ε2_from_800_to_2500_nm": 36}, "structure": {"cell": {"a": 7.314, "c": 3.382}, "sites": [["Ti", "3f", 0.3888, 0, 0], ["Ti", "3g", 0.7598, 0, 0.5], ["Fe", "1a", 0, 0, 0], ["Sb", "2d", "1/3", "2/3", 0.5]], "relaxed_in": "r²SCAN", "starting_structure": "a calculated one from the Alexandria database"}, "ground_state": {"method": "r²SCAN", "program": "dft", "energy_above_hull_meV_per_atom": 42, "magnetic_order": "ferromagnetic"}, "notes_on_the_results": {"notes": ["The free electrons' plasma energy is 2.70 eV (1.6 across c and 4.1 along c). The plasmon is given for light polarised along c, where the crystal conducts best. That polarisation's ε₁ first rises through zero at 0.78 eV, but with an ε₂ of 35 that is too damped to count as a plasmon. The lowest zero that is sharp, or has little loss, is the plasmon at 17.28 eV.", "For light polarised along c, the ε₂ of the transitions between bands is already over 1 at 0.3 eV, the lowest energy that is looked at, so no onset is given. A clear window, in which it stays under 1 just above the plasmon, is looked for only where the plasmon lies under 5 eV.", "At 633 nm, depending on the polarisation, it reflects 54% across c and 52% along c, a contrast of 2 points.", "The absorption of a small sphere of it in water has no strong, clear peak between 0.5 and 5 eV, but rises to 55 μm² per μm³ by 5 eV. The sphere's plasmon needs ε₁ near −3.5 and a small ε₂.", "From 0.3 eV, the lowest energy that is looked at, to 0.77 eV, ε₁ is negative for one polarisation and positive for another, and that is the widest of several such stretches. But to count as hyperbolic it has to be larger in size than ε₂ in both, and no such range is 0.05 eV wide. Within that stretch it comes nearest at 0.64 eV, where ε is 13 + 52i across c and −12 + 37i along c."]}, "run_times": {"this_property": ["r²SCAN single point with independent-particle optics (9 atoms, 720 k-points, 144 bands, k·p interpolation between the k-points, spin-polarised): 4.5 min on 4 vCPUs (AMD EPYC)."]}}